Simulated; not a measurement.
{"formula": "Yb2SnNbO6", "space_group": "C2/m", "property": "plasma frequency and Fermi velocity", "method": {"name": "r²SCAN", "program": "The DFT code and BoltzTraP2 26.3.1", "known_error": "In our tests on 28 metals, its plasma frequencies missed the measured ones by 13% in the median and were mostly too high, most of all in the magnets Fe and FeSn, at 1.7 and 2.6 times the measured."}, "notes": ["BoltzTraP2 interpolated the bands from 1078 irreducible k-points. The sums over the Fermi surface are at 300 K, without spin–orbit coupling. The plasma frequency is Drude's, unscreened. All electrons are taken to have one mean free path λ, which isn't calculated. Correlations that make electrons heavier are left out.", "These are the figures of the magnetic order that is given, and can change much with that order.", "The remaining notes are on the crystal's structure and ground state.", "r²SCAN binds trivalent Yb too weakly, by about 0.6 eV for each Yb atom beyond its usual error, and divalent YbCl₂ by 0.4, in our tests against measurement. It also puts Yb's filled 4f levels too high, which narrows the gap of a compound of divalent Yb or closes it.", "r²SCAN can give a metal moments that are too large, or that the real one lacks, and can choose the wrong order."], "caution": "Some of these results are doubtful; see the notes after them.", "values": {"plasma_frequency_eV": 0.29, "rms_fermi_velocity_1e5_m_per_s": 0.17, "resistivity_times_mean_free_path_1e-16_ohm_m2": 107, "lowest_plasma_frequency_eV": 0.18, "highest_plasma_frequency_eV": 0.37, "resistivity_times_mean_free_path_along_best_axis_1e-16_ohm_m2": 66.6, "resistivity_times_mean_free_path_along_worst_axis_1e-16_ohm_m2": 242, "spin_polarisation_of_current_percent": -100}, "structure": {"cell": {"a": 10.317, "b": 5.632, "c": 5.496, "beta": 116.58}, "sites": [["Yb", "4i", 0.2463, 0, 0.7032], ["Sn", "2a", 0, 0, 0], ["Nb", "2d", 0, 0.5, 0.5], ["O", "4i", 0.3238, 0, 0.1463], ["O", "8j", 0.0975, 0.257, 0.3705]], "relaxed_in": "r²SCAN", "starting_structure": "a calculated one from the Alexandria database"}, "ground_state": {"method": "r²SCAN", "program": "dft", "energy_above_hull_meV_per_atom": 245, "magnetic_order": "ferromagnetic", "kind_of_order_is_decided_in_this_method": false}, "notes_on_the_results": {"notes": ["The plasma frequency is 0.37 eV along b, 0.28 at 15° from the normal to the bc plane and 0.18 at 15° from c, with a root mean square of 0.29.", "The resistivity times λ is 66.6 × 10⁻¹⁶ Ω m² along b, 113 at 16° from the normal to the bc plane and 242 at 16° from c, with a harmonic mean of 107.", "The mean plasma frequency is 0.00 eV for the majority spin and 0.29 eV for the minority spin, which add in squares. In these sums the two spins have 0.00 and 1.60 states per eV and atom. With one relaxation time, the current's spin polarisation is 100%, in favour of the minority spin.", "A plasma frequency under 0.2 eV may be mostly the k-mesh's noise.", "The remaining notes are on the crystal's structure and ground state.", "The crystal's relaxation moved far from the starting structure.", "The magnetic order is undecided, since the lowest states are too close to rank with confidence.", "With an open 4f shell on Yb, the crystal may really have a gap: in our tests r²SCAN left none in NaYbS₂, to which HSE06 gave 2.2 eV."]}, "run_times": {"this_property": ["r²SCAN single point with band energies, 6 runs (10 atoms, 750 k-points, spin-polarised): from 34 s (bands at 165 k-points) to 67 s (bands at 320 k-points) on 16 vCPUs (Intel Xeon), summing to 4.9 min.", "BoltzTraP2, band interpolation and Boltzmann transport, 3 runs (10 atoms, 4 bands): from 3 s (165 irreducible k-points) to 7 s (1,078 irreducible k-points) on 4 vCPUs (AMD EPYC), summing to 14 s.", "Together these used 80 vCPU-minutes."]}}